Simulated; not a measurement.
{"material": "amorphous SiO₂/largely crystalline HfO₂ with an oxide layer of 75% Nb and 25% La", "family": "dipole layers between amorphous silica and largely crystalline hafnia", "design": {"dopant": "Nb", "codopant": "La", "share": 25}, "added_cations_1e14_per_cm2": {"La": 1.81, "Nb": 5.44}, "method": "Learned potentials made this structure. NEP89 quenched the two films, and PET-MAD relaxed them, and then, with every mass set to 25 u, melted the middle of the stack at 5000 K, held it at 3200 K for 4.5 ps, cooled it to 1400 K in 9 ps and then to 100 K, and relaxed it. r²SCAN at 500 eV (PAW, Γ point, dipole correction) then relaxed it for up to 12 steps, towards 0.12 eV/Å. Atoms tagged 0 stayed where the potentials put them, and those tagged 2 moved as one body. The undoped stacks' and crystalline oxides' values were calculated beforehand in the DFT code, with the same PAW files. A threshold shift is the vacuum step of a blank, which is the same stack with a layer of HfO₂, less this stack's.", "check_against_measurements": "This method missed its check: for six elements, differences between mean shifts were 0.32 V off, where 0.25 was allowed and predicting no change gives 0.44. That supports a large change's direction, and not its size. The other quantities are unchecked. No measured shift was compared for Nb.", "limits": "There is no silicon channel, gate metal or fixed charge, and the layer was put at the interface by hand. The potentials have no explicit long-range electrostatics. PET-MAD's energies favour large dipoles more than r²SCAN's do, so it probably exaggerates differences between layers. The slab's free faces can set its gap. The melt's height is fixed by an assumed volume for each oxide, which the added thickness mostly repeats.", "note": "This is one small glass. Its step scatters from glass to glass by 0.6 to 1.2 V, depending on the layer, so only the mean of many is a prediction. A state's shares are as the DFT code divides it among the atoms, and another division would give other shares.", "zero_of_the_shifts": "The blank only adds HfO₂ to HfO₂, which should shift nothing, yet its vacuum step lies 0.26 ± 0.05 V from that of the stack with no layer, for an unknown cause. So the zero of these shifts is unsure by about that much, and those from the blank were mostly more negative than the measured ones. This layer's mean shift is negative from the blank and positive from the stack with no layer, so the calculation doesn't show which way it moves a threshold.", "threshold_shift_of_all_cells_V": {"mean": -0.256, "standard_error": 0.071, "cells": 127, "mean_from_the_stack_with_no_layer": 0.009}, "r2SCAN": {"vacuum_step_hafnia_less_silica_eV": -1.563, "slab_gap_eV": 3.488, "highest_filled_state_shares": {"Si": 0.0, "O": 0.95, "Hf": 0.05, "La": 0.0, "Nb": 0.0}, "lowest_empty_state_shares": {"Si": 0.02, "O": 0.3, "Hf": 0.02, "La": 0.0, "Nb": 0.65}, "threshold_shift_V": 0.403, "largest_force_left_eV_per_angstrom": 0.118, "dopants": {"La": {"effective_coordination_number": 4.74, "oxygen_bond_angstrom": 2.414, "share_of_its_oxygens_on_Si": 0.3, "share_of_its_oxygens_on_Hf": 0.6}, "Nb": {"effective_coordination_number": 4.44, "oxygen_bond_angstrom": 1.907, "share_of_its_oxygens_on_Si": 0.24, "share_of_its_oxygens_on_Hf": 0.6}}, "Si_O_Si_bridges": 42, "oxygens_on_one_Si": 12, "O_O_bonds": 0}, "structure_from_the_learned_potentials": {"cell_angstrom": [10.5, 10.5, 30.0], "elements": "Si Si O O Si O Si O Si Si O O O O O O Si O O Si O O Si O O O O O Si O O O O Si O O Si Si O O Si O Si Si O O Si Si O O O O O O Si O O O O O O O Si O O Si O Si Si O O Si O O O O O O Hf O Hf O O O Hf O O O O O O O Hf O O Hf O O O Hf O Hf Hf Hf Hf O Hf O Hf Hf O Hf O O O O O Hf O O Hf Hf O O Hf Hf O O O O O O O O O Hf Hf O O O Hf O Hf Hf O O O O O O O La O Nb O O Nb O O O La Nb O Nb O Nb O O O Nb", "tags": "01010000111000011101111001001111111001100001110001010110001110011110111022211112211121111122122211112122122121122121211221212111121112221121111211111111111111111111111111", "positions_angstrom": [[4.026, 0.804, 6.142], [7.204, 2.967, 12.284], [7.85, 9.579, 5.296], [6.993, 7.214, 9.878], [6.425, 9.243, 6.053], [7.815, 1.216, 8.509], [9.622, 6.257, 5.971], [5.628, 2.714, 8.789], [3.662, 8.69, 9.561], [2.461, 2.465, 10.791], [1.612, 5.704, 11.539], [0.784, 2.546, 5.451], [5.471, 4.987, 5.502], [0.204, 5.222, 5.27], [9.85, 6.064, 7.59], [2.308, 9.541, 9.118], [6.838, 1.985, 9.613], [8.762, 7.659, 11.772], [6.724, 6.075, 7.563], [5.878, 6.637, 8.875], [10.36, 4.622, 9.864], [3.537, 3.55, 10.219], [0.47, 4.572, 11.4], [9.876, 7.841, 5.624], [8.093, 5.905, 5.461], [4.46, 9.772, 10.418], [2.8, 4.302, 5.39], [1.184, 4.244, 7.463], [5.517, 5.329, 16.776], [6.313, 0.893, 10.676], [1.461, 6.444, 9.03], [1.881, 1.802, 9.424], [7.537, 4.283, 13.165], [4.633, 3.982, 9.108], [5.322, 5.327, 9.665], [3.598, 0.368, 7.675], [8.024, 10.09, 8.419], [1.714, 6.968, 10.554], [4.69, 7.777, 8.609], [4.524, 2.376, 5.986], [1.084, 0.961, 5.754], [5.212, 10.276, 5.669], [9.383, 9.387, 5.865], [7.649, 8.319, 10.816], [9.97, 4.849, 12.647], [2.936, 1.309, 11.749], [1.238, 4.073, 5.851], [2.177, 0.593, 8.464], [4.113, 4.438, 7.643], [5.632, 2.722, 12.627], [6.049, 7.687, 5.655], [3.177, 7.576, 10.621], [2.629, 0.649, 5.273], [8.3, 9.465, 9.868], [5.539, 10.232, 11.484], [6.734, 9.429, 7.655], [9.28, 9.691, 7.471], [1.032, 0.646, 7.342], [7.496, 3.073, 10.673], [1.198, 3.15, 11.562], [0.694, 8.11, 11.079], [10.432, 10.447, 5.172], [4.257, 4.004, 6.085], [6.565, 9.028, 11.767], [5.538, 3.882, 16.024], [10.166, 8.267, 12.316], [5.811, 6.497, 15.683], [0.467, 5.274, 8.483], [5.038, 1.659, 13.687], [3.656, 2.25, 17.164], [1.208, 6.651, 17.568], [6.55, 6.152, 5.968], [5.539, 9.76, 24.016], [8.005, 8.34, 22.673], [2.989, 9.883, 24.129], [6.411, 5.261, 18.08], [1.613, 2.568, 20.493], [5.971, 1.463, 15.001], [0.719, 8.306, 19.282], [0.012, 9.911, 24.172], [9.841, 1.337, 23.819], [3.454, 5.304, 14.536], [0.293, 8.135, 22.18], [7.078, 3.411, 20.241], [9.608, 4.674, 23.686], [4.427, 7.608, 13.207], [10.056, 9.889, 12.571], [7.382, 6.046, 20.615], [9.395, 2.59, 20.469], [0.04, 4.841, 21.905], [3.1, 6.541, 24.057], [8.029, 4.489, 22.502], [3.008, 2.278, 19.032], [0.604, 3.0, 23.966], [8.474, 6.366, 24.147], [6.76, 9.945, 22.446], [7.11, 10.411, 20.433], [4.629, 3.183, 19.878], [5.37, 8.418, 21.789], [0.517, 7.828, 15.701], [5.568, 1.284, 22.21], [4.505, 8.576, 19.881], [4.244, 8.223, 23.567], [1.934, 2.996, 22.44], [6.042, 1.636, 19.886], [2.756, 8.25, 22.153], [1.645, 9.946, 22.523], [8.515, 4.023, 15.69], [4.296, 1.037, 23.82], [0.151, 1.182, 19.969], [0.161, 7.54, 13.658], [9.666, 8.016, 23.724], [0.414, 6.426, 24.028], [5.963, 8.693, 18.702], [2.834, 4.788, 22.212], [6.652, 1.615, 17.997], [5.821, 1.727, 24.828], [5.749, 4.961, 19.975], [5.123, 8.884, 15.632], [8.691, 2.946, 24.528], [6.97, 6.315, 22.629], [8.924, 4.442, 20.437], [8.079, 0.856, 23.098], [0.243, 1.055, 22.133], [4.363, 4.924, 23.721], [7.951, 9.298, 18.806], [2.453, 8.155, 15.328], [1.161, 9.884, 20.451], [10.078, 5.916, 15.605], [3.52, 3.001, 23.89], [7.888, 6.865, 14.303], [10.162, 9.622, 15.197], [2.336, 4.272, 18.784], [5.592, 6.753, 24.003], [2.774, 1.132, 22.298], [1.727, 6.45, 22.459], [7.136, 2.399, 16.262], [9.257, 8.073, 19.509], [6.052, 4.279, 24.508], [5.411, 5.063, 22.03], [3.335, 3.598, 15.681], [1.573, 6.65, 20.235], [0.063, 0.529, 16.731], [6.881, 2.794, 23.588], [7.912, 8.635, 16.843], [4.277, 0.502, 19.448], [0.069, 1.535, 14.086], [1.449, 1.073, 18.354], [8.041, 1.703, 12.899], [9.682, 4.903, 18.61], [4.946, 0.202, 12.935], [1.893, 0.28, 13.438], [9.386, 0.231, 18.605], [8.835, 5.33, 14.119], [9.997, 2.527, 17.275], [2.923, 8.459, 18.672], [6.919, 8.339, 15.332], [3.921, 5.57, 17.125], [0.573, 9.082, 17.408], [4.301, 6.492, 19.748], [3.538, 10.17, 16.973], [4.001, 7.074, 14.773], [8.583, 1.048, 15.784], [10.224, 4.296, 16.911], [3.592, 2.162, 14.263], [9.076, 0.483, 13.94], [7.557, 9.588, 14.191], [1.446, 3.98, 16.186], [1.875, 0.506, 15.786], [2.613, 6.032, 18.658]]}, "structure_after_r2SCAN": {"cell_angstrom": [10.5, 10.5, 30.0], "elements": "Si Si O O Si O Si O Si Si O O O O O O Si O O Si O O Si O O O O O Si O O O O Si O O Si Si O O Si O Si Si O O Si Si O O O O O O Si O O O O O O O Si O O Si O Si Si O O Si O O O O O O Hf O Hf O O O Hf O O O O O O O Hf O O Hf O O O Hf O Hf Hf Hf Hf O Hf O Hf Hf O Hf O O O O O Hf O O Hf Hf O O Hf Hf O O O O O O O O O Hf Hf O O O Hf O Hf Hf O O O O O O O La O Nb O O Nb O O O La Nb O Nb O Nb O O O Nb", "tags": "01010000111000011101111001001111111001100001110001010110001110011110111022211112211121111122122211112122122121122121211221212111121112221121111211111111111111111111111111", "positions_angstrom": [[4.026, 0.804, 6.142], [7.333, 2.997, 12.258], [7.85, 9.579, 5.296], [6.991, 7.225, 9.86], [6.425, 9.243, 6.053], [7.815, 1.216, 8.509], [9.622, 6.257, 5.971], [5.628, 2.714, 8.789], [3.694, 8.688, 9.528], [2.512, 2.44, 10.765], [1.727, 5.65, 11.488], [0.784, 2.546, 5.451], [5.471, 4.987, 5.502], [0.204, 5.222, 5.27], [9.85, 6.064, 7.59], [2.332, 9.549, 9.133], [6.854, 2.0, 9.603], [8.812, 7.631, 11.711], [6.724, 6.075, 7.563], [5.878, 6.64, 8.864], [10.397, 4.617, 9.873], [3.556, 3.55, 10.207], [0.57, 4.536, 11.377], [9.876, 7.841, 5.624], [8.093, 5.905, 5.461], [4.536, 9.743, 10.377], [2.8, 4.302, 5.39], [1.184, 4.244, 7.463], [5.736, 5.268, 16.662], [6.351, 0.901, 10.669], [1.502, 6.422, 8.996], [1.888, 1.811, 9.408], [7.656, 4.325, 13.132], [4.646, 3.989, 9.101], [5.327, 5.335, 9.659], [3.598, 0.368, 7.675], [8.024, 10.09, 8.419], [1.79, 6.924, 10.514], [4.695, 7.772, 8.556], [4.524, 2.376, 5.986], [1.084, 0.961, 5.754], [5.212, 10.276, 5.669], [9.383, 9.387, 5.865], [7.681, 8.308, 10.792], [10.106, 4.81, 12.643], [3.031, 1.273, 11.682], [1.238, 4.073, 5.851], [2.177, 0.593, 8.464], [4.113, 4.438, 7.643], [5.78, 2.704, 12.626], [6.049, 7.687, 5.655], [3.236, 7.565, 10.591], [2.629, 0.649, 5.273], [8.323, 9.467, 9.861], [5.599, 10.215, 11.45], [6.734, 9.429, 7.655], [9.28, 9.691, 7.471], [1.032, 0.646, 7.342], [7.544, 3.093, 10.635], [1.262, 3.106, 11.555], [0.759, 8.042, 11.05], [10.432, 10.447, 5.172], [4.257, 4.004, 6.085], [6.624, 9.023, 11.765], [5.767, 3.836, 15.883], [10.217, 8.222, 12.263], [5.97, 6.491, 15.624], [0.467, 5.274, 8.483], [5.186, 1.626, 13.662], [3.873, 2.238, 17.073], [1.44, 6.598, 17.497], [6.55, 6.152, 5.968], [5.802, 9.649, 23.919], [8.268, 8.23, 22.576], [3.252, 9.773, 24.032], [6.64, 5.168, 17.964], [1.866, 2.473, 20.408], [6.135, 1.382, 14.956], [0.961, 8.219, 19.174], [0.275, 9.801, 24.075], [10.104, 1.226, 23.722], [3.699, 5.264, 14.433], [0.549, 8.019, 22.086], [7.337, 3.316, 20.121], [9.87, 4.564, 23.589], [4.598, 7.591, 13.089], [10.165, 9.846, 12.496], [7.633, 5.943, 20.523], [9.649, 2.472, 20.412], [0.305, 4.735, 21.813], [3.363, 6.43, 23.96], [8.292, 4.378, 22.405], [3.258, 2.22, 18.948], [0.867, 2.889, 23.868], [8.736, 6.256, 24.05], [7.023, 9.834, 22.349], [7.365, 10.324, 20.339], [4.884, 3.099, 19.808], [5.621, 8.33, 21.683], [0.672, 7.798, 15.618], [5.831, 1.174, 22.113], [4.739, 8.485, 19.78], [4.507, 8.113, 23.47], [2.196, 2.885, 22.343], [6.292, 1.544, 19.796], [3.019, 8.14, 22.056], [1.908, 9.836, 22.426], [8.734, 3.962, 15.617], [4.558, 0.926, 23.723], [0.414, 1.084, 19.878], [0.17, 7.459, 13.604], [9.929, 7.905, 23.627], [0.676, 6.316, 23.931], [6.196, 8.627, 18.613], [3.097, 4.678, 22.115], [6.89, 1.538, 17.902], [6.084, 1.617, 24.731], [6.004, 4.869, 19.867], [5.292, 8.86, 15.51], [8.954, 2.836, 24.431], [7.233, 6.205, 22.532], [9.178, 4.319, 20.361], [8.342, 0.746, 23.001], [0.513, 0.954, 22.042], [4.626, 4.814, 23.624], [8.194, 9.234, 18.694], [2.585, 8.093, 15.158], [1.418, 9.783, 20.354], [10.196, 5.91, 15.607], [3.783, 2.89, 23.793], [8.017, 6.859, 14.245], [10.393, 9.618, 15.094], [2.555, 4.2, 18.706], [5.855, 6.642, 23.906], [3.037, 1.022, 22.201], [1.99, 6.34, 22.362], [7.332, 2.344, 16.168], [9.495, 8.01, 19.391], [6.315, 4.169, 24.41], [5.674, 4.944, 21.933], [3.522, 3.584, 15.598], [1.833, 6.584, 20.148], [0.289, 0.48, 16.649], [7.144, 2.683, 23.491], [8.133, 8.623, 16.726], [4.517, 0.439, 19.337], [0.292, 1.5, 13.987], [1.7, 1.003, 18.262], [8.229, 1.762, 12.846], [9.917, 4.815, 18.555], [5.015, 0.181, 12.906], [2.088, 0.167, 13.381], [9.619, 0.173, 18.518], [8.989, 5.331, 14.085], [10.256, 2.473, 17.2], [3.173, 8.37, 18.553], [7.104, 8.344, 15.228], [4.136, 5.438, 17.04], [0.785, 9.027, 17.315], [4.558, 6.402, 19.645], [3.784, 10.155, 16.898], [4.179, 7.052, 14.651], [8.791, 1.024, 15.696], [10.43, 4.248, 16.836], [3.744, 2.131, 14.212], [9.268, 0.504, 13.845], [7.776, 9.588, 14.109], [1.633, 3.983, 16.055], [2.105, 0.456, 15.706], [2.856, 5.959, 18.562]]}, "run_times": ["melt and quench of 2 cells with the learned potential PET-MAD, 64 runs (170 atoms): 2,543 to 5,488 s each on 4 vCPUs (AMD EPYC, Intel Xeon).", "r²SCAN relaxation, 128 runs (170 atoms): 110 to 845 s each on 16 vCPUs (AMD EPYC, Intel Xeon).", "HSE06 single point, 4 runs (170 atoms): 463 to 545 s each on 16 vCPUs (AMD EPYC)."]}